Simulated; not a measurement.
{"formula": "MgVSn4", "space_group": "I4/mcm", "property": "Bader charges", "method": {"name": "r²SCAN, with Bader's analysis of the density", "program": "our DFT code", "known_error": "In our tests on over 100 crystals, our DFT code's and VASP's mean charges of an element differed by 0.01 e in the median, and by about 0.3 e at most, in perchlorates, where our DFT code's match a calculation with all the electrons."}, "notes": ["A Bader charge is not an oxidation state: in a salt it's usually smaller, and in an alloy it also counts how the atoms share the space.", "Our own script averages the atoms' charges, and gives any maximum of the density on a bond between two like atoms of a non-metal or metalloid to those atoms.", "Electrons between the atoms, as in an electride, count as an atom's unless the density has a maximum there.", "The values leave out spin–orbit coupling.", "The remaining notes are on the crystal's structure and ground state.", "r²SCAN puts grey tin, the reference for Sn, about 0.1 eV per atom too far below white tin, the metal (against the real difference in Mehl et al., arXiv:2010.07168). So a metal's formation energy can be about 0.1 eV too high for each Sn atom, as our fit to measured intermetallics also finds, with a wide scatter. That changes its energy above the hull only where elemental Sn is a competing phase.", "r²SCAN can give a metal moments that are too large, or that the real one lacks, and can choose the wrong order."], "values": {"mean_charges_e": {"Mg": 1.55, "V": 0.49, "Sn": -0.51}, "mean_basin_volumes_Å3": {"Mg": 6.6, "V": 14.8, "Sn": 29.2}}, "structure": {"cell": {"a": 6.901, "c": 11.62}, "sites": [["Mg", "4c", 0, 0, 0], ["V", "4a", 0, 0, 0.25], ["Sn", "16l", 0.156, 0.656, 0.1379]], "relaxed_in": "r²SCAN", "starting_structure": "a calculated one from the Alexandria database"}, "ground_state": {"method": "r²SCAN", "program": "our DFT code", "energy_above_hull_meV_per_atom": 85, "magnetic_order": "ferromagnetic"}, "run_times": {"this_property": ["Our DFT code, r²SCAN single point with Bader charges (12 atoms, 400 k-points, spin-polarised): 37 s on 16 vCPUs (AMD EPYC)."]}}